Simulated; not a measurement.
{"formula": "GaAl3N4", "space_group": "Cm", "property": "lattice thermal conductivity", "of": {"temperature_K": 300}, "method": {"name": "the phonons' Boltzmann equation with three-phonon, four-phonon and isotope scattering, and wave-like tunnelling between branches, on forces from r²SCAN", "program": "The DFT code, phono3py 4.13 and FourPhonon 1.3, with our own scripts for the force constants", "known_error": "In our test of r²SCAN near 300 K on 44 crystals that are bonded in three dimensions, it lay typically 13% above single crystals' measured values and 50% above polycrystals', and one in ten was off by a factor of 2."}, "notes": ["The conductivity is the ordered model's. Scattering by disorder is left out, so the disordered alloy's may be several times lower, above all where it mixes unlike masses.", "The conductivity is a mean over directions, for the perfect lattice as it is at 0 K, whether or not that survives to this temperature.", "The force constants were fitted to the forces in 178 randomly displaced supercells, with Born charges found by perturbation theory with r²SCAN.", "The strongest bonds set the cubic forces' share, which says little of a loosely held atom.", "The carriers' medians are weighted by the heat that each mode carries, and that of the free path needn't be the product of the other two. These medians follow whichever modes still carry the heat, so more scattering can raise them.", "Branches are counted from the lowest at each wavevector.", "The phonons' mesh has 1,350 wavevectors, and a listed mode's share of the heat is that of all its equivalent wavevectors together. The modes nearest Γ also stand for the longer waves that the mesh misses, so their shares, and those of the lowest frequencies, depend on the mesh.", "The grains' walls are taken to scatter every phonon.", "Wavevectors q are in the reciprocal axes of the conventional cell.", "The remaining notes are on the crystal's structure and ground state.", "The gap in r²SCAN is typically 20 to 30% too narrow, by our tests."], "structure": {"cell": {"a": 11.437, "b": 3.125, "c": 5.41, "beta": 118.23}, "sites": [["Ga", "2a", 0, 0, 0], ["Al", "2a", 0.2479, 0, 0.5825], ["Al", "2a", 0.4992, 0, 0.4999], ["Al", "2a", 0.7503, 0, 0.0836], ["N", "2a", 0.1937, 0, 0.1936], ["N", "2a", 0.4357, 0, 0.7633], ["N", "2a", 0.6886, 0, 0.6899], ["N", "2a", 0.9389, 0, 0.2791]], "relaxed_in": "r²SCAN", "starting_structure": "an ordered model of a disordered alloy, made by putting other elements into a structure from the Materials Project or the Crystallography Open Database and relaxing it with the learned potential PET-OMat"}, "values": {"conductivity_W_per_m_K": 150, "conductivity_by_axis_W_per_m_K": {"a": 130, "b": 170, "c": 140}, "principal_conductivities_W_per_m_K": [120, 140, 170], "isotopically_pure_conductivity_W_per_m_K": 150, "conductivity_in_100_nm_grains_W_per_m_K": 41, "lattice_thermal_diffusivity_mm2_per_s": 60, "isochoric_heat_capacity_MJ_per_m3_K": 2.43, "heat_carriers": {"median_free_path_nm": 570, "median_speed_km_per_s": 5.1, "median_lifetime_ps": 93, "percent_of_heat_capacity_that_carries_half_the_heat": 0.93}, "frequency_below_which_heat_is_carried_cm-1": {"50%": 107, "90%": 307}, "percent_of_heat_by_frequency_cm-1": {"0 to 50": 12, "50 to 100": 34, "100 to 150": 24, "150 to 200": 9, "200 to 250": 4, "250 to 300": 7, "300 to 350": 5, "350 to 400": 2, "over 400": 3}, "percent_of_heat_by_branch": {"1": 29, "2": 28, "3": 22, "4": 3, "5": 3, "6": 4, "7 to 24": 11}, "modes_that_carry_the_most_heat": [{"branch": 3, "at": "q = (0, 1/15, 0)", "equivalent_wavevectors": 2, "frequency_cm-1": 71, "speed_km_per_s": 9.5, "lifetime_ps": 310, "percent_of_heat": 2.7}, {"branch": 3, "at": "q = (1/5, 0, −1/9)", "equivalent_wavevectors": 2, "frequency_cm-1": 73, "speed_km_per_s": 9.6, "lifetime_ps": 230, "percent_of_heat": 1.9}, {"branch": 3, "at": "q = (1/5, 1/15, 0)", "equivalent_wavevectors": 4, "frequency_cm-1": 91, "speed_km_per_s": 9.0, "lifetime_ps": 150, "percent_of_heat": 1.9}, {"branch": 3, "at": "q = (1/5, 1/15, −1/9)", "equivalent_wavevectors": 4, "frequency_cm-1": 99, "speed_km_per_s": 9.1, "lifetime_ps": 140, "percent_of_heat": 1.8}, {"branch": 3, "at": "q = (0, 0, 1/9)", "equivalent_wavevectors": 2, "frequency_cm-1": 75, "speed_km_per_s": 9.5, "lifetime_ps": 220, "percent_of_heat": 1.8}, {"branch": 2, "at": "q = (1/5, 0, 0)", "equivalent_wavevectors": 2, "frequency_cm-1": 35, "speed_km_per_s": 5.2, "lifetime_ps": 780, "percent_of_heat": 1.8}, {"branch": 3, "at": "q = (0, 1/15, 1/9)", "equivalent_wavevectors": 4, "frequency_cm-1": 101, "speed_km_per_s": 9.1, "lifetime_ps": 130, "percent_of_heat": 1.7}, {"branch": 1, "at": "q = (1/5, 1/15, 0)", "equivalent_wavevectors": 4, "frequency_cm-1": 52, "speed_km_per_s": 5.5, "lifetime_ps": 360, "percent_of_heat": 1.7}], "heat_capacity_weighted_anharmonic_linewidth_percent_of_frequency": 0.26, "cubic_forces_at_classical_thermal_displacements_percent_of_harmonic": 13, "four_phonon_percent_of_heat_carrying_phonons_scattering": 2, "tunnelling_percent_of_conductivity": 0}, "ground_state": {"method": "r²SCAN", "program": "dft", "energy_above_hull_meV_per_atom": 5, "magnetic_order": "none"}, "notes_on_the_results": {"notes": ["The direction of the lowest principal value lies 1° from the normal to b and c.", "The conductivity would be 2% higher without four-phonon scattering, and 2% lower in the relaxation-time approximation.", "Our own correction for the longest sound waves, which phono3py's mesh samples poorly, gives 14% of the conductivity.", "A separate calculation of its harmonic spectrum, by frozen waves, found no imaginary mode at its own wavevectors."]}, "run_times": {"this_property": ["Drawing of randomly displaced supercells: 1 s on 4 vCPUs (AMD EPYC).", "r²SCAN single point, 182 runs: from 3 s (24 atoms, 2×2×2 k-mesh) to 33 s (40 atoms, 2×2×2 k-mesh) on 4 vCPUs, summing to 27 min.", "r²SCAN DFPT permittivity and Born charges with their ground state (8 atoms, 120 k-points, further k-points of its own for the field's response): 10 s on 4 vCPUs (AMD EPYC 9R45).", "phono3py and FourPhonon, phonon Boltzmann transport with three-phonon scattering and randomly sampled four-phonon processes, after a fit of force constants to given forces (8 atoms, 1,350 three-phonon q-points): 8.0 min on 16 vCPUs (AMD EPYC).", "Together these used 3.9 vCPU-hours."]}}